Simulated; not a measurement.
{"formula": "LiIn2VCl5", "space_group": "Cmc2_1", "property": "electric field gradients and quadrupole couplings", "method": {"name": "r²SCAN+U+rVV10 (U = 1 eV on V)", "program": "dft", "known_error": "In our tests on 74 crystals, none a known magnet or with a U, 83 quadrupole couplings lay typically 10% from the measured ones, but small ones can be far off, and in four salts with nearly degenerate d orbitals Fe's Mössbauer splittings were mostly 1.6 to 3 times too large."}, "notes": ["The gradients are for atoms at rest. Vzz is the tensor's principal value of largest size. A coupling is the size of eQVzz/h, for the isotope's tabulated quadrupole moment Q (Stone, IAEA, INDC(NDS)-0833, 2021). A site's number counts its element's sites in the structure's order.", "Spin–orbit coupling is left out, which can move the gradients at and beside In. In our tests it moved some heavy elements' by next to nothing, and Bi's in Bi₂Se₃ by over half.", "The gradients are those of the magnetic state, whose order, uneven filling of the orbitals or slight distortion can give a site a gradient or an asymmetry that the structure's symmetry forbids. Where it makes a site's atoms differ, the largest is given. An NQR line leaves out the hyperfine field of that order, which would split it.", "The remaining notes are on the crystal's structure and ground state.", "In our tests on five chlorides and bromides, the gap in r²SCAN with a U was up to 1.5 eV too narrow.", "r²SCAN+U+rVV10 can choose the wrong magnetic order, or give one to a crystal that really has none."], "caution": "Some of these results are doubtful; see the notes after them.", "structure": {"cell": {"a": 3.781, "b": 17.667, "c": 13.37}, "sites": [["Li", "4a", 0, 0.0593, 0], ["In", "4a", 0, 0.3684, 0.1398], ["In", "4a", 0, 0.3968, 0.7776], ["V", "4a", 0, 0.2915, 0.4277], ["Cl", "4a", 0, -0.0026, 0.1505], ["Cl", "4a", 0, 0.1507, 0.4508], ["Cl", "4a", 0, 0.1903, 0.0523], ["Cl", "4a", 0, 0.2222, 0.8057], ["Cl", "4a", 0, 0.4344, 0.3986]], "relaxed_in": "r²SCAN+U+rVV10 (U = 1 eV on V)", "starting_structure": "a calculated one from the Alexandria database"}, "values": {"sites": {"Li": {"Vzz_1e21_V_per_m2": 0.089, "asymmetry": 0.76, "isotope": "7Li", "quadrupole_coupling_size_MHz": 0.086, "highest_NQR_line_MHz": 0.047}, "In1": {"Vzz_1e21_V_per_m2": 2.82, "asymmetry": 0.66, "isotope": "115In", "quadrupole_coupling_size_MHz": 52.6, "highest_NQR_line_MHz": 8.44}, "In2": {"Vzz_1e21_V_per_m2": -4.62, "asymmetry": 0.81, "isotope": "115In", "quadrupole_coupling_size_MHz": 86.3, "highest_NQR_line_MHz": 13.6}, "V": {"Vzz_1e21_V_per_m2": 0.7, "asymmetry": 0.1, "isotope": "51V", "quadrupole_coupling_size_MHz": 0.886, "highest_NQR_line_MHz": 0.19}, "Cl1": {"Vzz_1e21_V_per_m2": 1.57, "asymmetry": 0.48, "Vzz_axis": "at 78° to its shortest bond (to Li)", "isotope": "35Cl", "quadrupole_coupling_size_MHz": 3.1, "highest_NQR_line_MHz": 1.61}, "Cl2": {"Vzz_1e21_V_per_m2": -3.34, "asymmetry": 0.98, "isotope": "35Cl", "quadrupole_coupling_size_MHz": 6.59, "highest_NQR_line_MHz": 3.79}, "Cl3": {"Vzz_1e21_V_per_m2": -4.09, "asymmetry": 0.91, "Vzz_axis": "towards a neighbouring Li", "isotope": "35Cl", "quadrupole_coupling_size_MHz": 8.08, "highest_NQR_line_MHz": 4.57}, "Cl4": {"Vzz_1e21_V_per_m2": -5.02, "asymmetry": 0.86, "Vzz_axis": "at 90° to its shortest bond (to V)", "isotope": "35Cl", "quadrupole_coupling_size_MHz": 9.91, "highest_NQR_line_MHz": 5.53}, "Cl5": {"Vzz_1e21_V_per_m2": 5.32, "asymmetry": 0.03, "Vzz_axis": "towards a neighbouring V", "isotope": "35Cl", "quadrupole_coupling_size_MHz": 10.5, "highest_NQR_line_MHz": 5.26}}}, "ground_state": {"method": "r²SCAN+U+rVV10", "program": "dft", "energy_above_hull_meV_per_atom": 41, "magnetic_order": "ferromagnetic", "kind_of_order_is_decided_in_this_method": false}, "notes_on_the_results": {"notes": ["By Löwdin's projections, Cl3's p orbital along the axis of Vzz holds 1.90 electrons, and the two across it 1.83 each on average; Cl4's p orbital along the axis of Vzz holds 1.86 electrons, and the two across it 1.81 each on average; Cl5's p orbital along the axis of Vzz holds 1.82 electrons, and the two across it 1.92 each on average. These counts move charge from anions to cations, so they compare only between sites with like neighbours, and to about 0.03 electron. In our tests an imbalance of under 0.2 electron followed the gradient poorly.", "Where the asymmetry is near 1, Vzz's sign and axis say little.", "The remaining notes are on the crystal's structure and ground state.", "The magnetic order is undecided, since the lowest states are too close to rank with confidence.", "The gap depends on the order: in r²SCAN+U+rVV10 and on the same k-points, another state, with opposed spins and no net moment, has a gap that is 0.11 eV wider."]}, "run_times": {"this_property": ["r²SCAN+U+rVV10 single point with electric field gradients (18 atoms, 120 k-points, spin-polarised): 62 s on 16 vCPUs (Intel Xeon).", "r²SCAN+U+rVV10 single point (18 atoms, 120 k-points, spin-polarised): 70 s on 16 vCPUs (Intel Xeon).", "Together these used 35 vCPU-minutes."]}}